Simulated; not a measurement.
{"formula": "CuSn4", "space_group": "I4/mmm", "property": "Mössbauer parameters", "of": {"nucleus": "119Sn"}, "method": {"name": "r²SCAN", "program": "dft", "known_error": "In our tests its isomer shifts missed 27 measured ones by 0.12 mm/s on average, and its splittings were typically a quarter off, and too large for tin(II)."}, "notes": ["The parameters are for atoms at rest. Velocities are for the γ ray of 23.87 keV. The splitting has the sign of eQVzz, for the excited level's tabulated quadrupole moment Q of −132 mb (Stone, IAEA, INDC(NDS)-0833, 2021).", "The isomer shift is against CaSnO₃ or SnO₂, from the density at the nucleus by a straight line that is fitted to the measured shifts of 27 sites. How well it ranks similar crystals hasn't been tested.", "Spin–orbit coupling is left out, which can move the gradients at and beside Sn. In our tests it moved some heavy elements' by next to nothing, and Bi's in Bi₂Se₃ by over half.", "Where the asymmetry is near 1, the signs and Vzz's axis say little.", "The remaining notes are on the crystal's structure and ground state.", "r²SCAN puts grey tin, the reference for Sn, about 0.1 eV per atom too far below white tin, the metal (against the real difference in Mehl et al., arXiv:2010.07168). So a metal's formation energy can be about 0.1 eV too high for each Sn atom, as our fit to measured intermetallics also finds, with a wide scatter. That changes its energy above the hull only where elemental Sn is a competing phase."], "structure": {"cell": {"a": 4.429, "c": 12.685}, "sites": [["Cu", "2a", 0, 0, 0], ["Sn", "8g", 0, 0.5, 0.1305]], "relaxed_in": "r²SCAN", "starting_structure": "a guess, made by putting other elements into another crystal's structure, and relaxing or resizing it with learned potentials"}, "values": {"sites": {"Sn": {"isomer_shift_mm_per_s": 2.43, "quadrupole_splitting_mm_per_s": -0.26, "Vzz_1e21_V_per_m2": 2.82, "asymmetry": 0.82, "Vzz_axis": "at right angles to c"}}}, "ground_state": {"method": "r²SCAN", "program": "dft", "energy_above_hull_meV_per_atom": 128, "magnetic_order": "none"}, "notes_on_the_results": {"notes": ["At Sn, a coarser mesh of k-points changes the quadrupole splitting by 0.01 mm/s.", "By Löwdin's projections, Sn's valence shell holds 1.56 s and 2.56 p electrons, of which the p orbital along the axis of Vzz holds 0.83 electrons, and the two across it 0.86 each on average. These counts move charge from anions to cations, so they compare only between sites with like neighbours, and to about 0.03 electron. In our tests an imbalance of under 0.2 electron followed the gradient poorly. In a few test crystals an s electron was worth about +3.6 mm/s of shift, and a p electron −0.4."]}, "run_times": {"this_property": ["r²SCAN single point with electric field gradients, 2 runs (5 atoms): 16 s (1,600 k-points) and 27 s (3,200 k-points) on 4 vCPUs (AMD EPYC).", "r²SCAN single point (5 atoms, 800 k-points): 13 s on 4 vCPUs (AMD EPYC).", "Together these used 3.7 vCPU-minutes."]}}